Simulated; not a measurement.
{"subject": "Segregation of B as an interstitial to the Σ3 (112)[1-10] symmetric tilt boundary of NiAl (CsCl type)", "series": ["Guests as interstitials at the Σ3 (112)[1-10] symmetric tilt boundary of NiAl (CsCl type), in which the guest changes", "B as an interstitial at the grain boundaries of NiAl (CsCl type), in which the boundary changes"], "method": "Plane-wave PAW r²SCAN, at a cutoff of 480 eV, with no spin–orbit coupling, zero-point energy or entropy. The periodic cell has 176 sites and one guest for every 0.80 nm² of the boundary, 9.5 Å from its images. Its size is fixed, and its second boundary, whose atoms are held, is 13.0 Å away. The learned potential PET-MAD proposed forms at the boundary from 65 starts. r²SCAN relaxed 6 of those forms, mostly the likeliest to be lowest. The perfect crystal, in a cell of 128 sites, was searched likewise. Throughout, the perfect crystal included, the guest is an added atom. It may prefer another sort of site, which isn't compared here. A guest beside a vacancy wasn't tried, and a large one may lie lower there. Relaxations ran to 0.015 eV/Å, looser than the program's default, on 5 k-points with a Gaussian smearing of 0.25 eV. Each energy is a single point on 29 k-points, at a smearing of 0.15 eV, with a search for lower electronic states, extrapolated to no smearing. In those the program solves a few k-points and interpolates to the rest, which isn't its default, and the search's trials take a coarser mesh. The other cells' meshes are about as dense. The other methods are such single points on r²SCAN's lowest structures, scaled to their own volume of NiAl: PBEsol (360 eV, lengths × 0.9993) and RPBE (360 eV, lengths × 1.0186). Neighbours are an element's atoms up to 1.25 times as far as its nearest. A Bader charge is left out where the program warned that the basins are ill-defined. A segregation energy is a form's energy less that of the guest's lowest form in the perfect crystal, so a negative one means that the boundary binds it. Whether the guest would dissolve or precipitate isn't tested.", "known_errors": "In our tests on 6 cases in conducting compounds, twice the area moved the lowest segregation energy by 0.03 eV on average (3% of the mean size, and at most 0.05 eV), and the change in the work of separation by 0.02 eV on average (2% of the mean size, and at most 0.03 eV). Harder searches on other potentials found a form over 0.05 eV lower, in the bulk or at the boundary, in 1 of 20 random cases, and on the faces in 1 of 20. The wider cells were of NiAl, RuAl and TiN, the searches were in those, ZrN and TaN, and neither had a silicide or an antisite. An added guest in a conducting compound has many forms. ", "lab_check": "Too few measurements could be compared to pass or fail our segregation energies in conducting compounds. Against the only one, a loosely measured free energy in NiAl, r²SCAN bound the guest too strongly, by 438% of the measured size.", "clean_boundary": {"method": "r²SCAN", "crystal": "CsCl type", "sigma": 3, "disorientation_deg": 60.0, "energy_J_m2": 0.427, "excess_volume_A": 0.12, "work_of_separation_J_m2": 3.9, "roomiest_hole_radius_A": 1.81, "roomiest_hole_radius_in_the_bulk_A": 1.6, "repeat_in_coincidence_cells": 1, "found_by": "A search of 1,011 trials on interatomic potentials, ranked by the learned PET-MAD, varied the grains' slide, the boundary's number of atoms and its repeat, at the crystal's composition. r²SCAN relaxed the lowest candidates, and this is the lowest of those that ended soundly, or the simplest that ties with it."}, "in_the_perfect_crystal": [{"form": "interstitial", "r²SCAN": {"nearest_site_of_the_clean_cell_A": 1.43, "guest_to_neighbours_A": {"Ni": [1.79, 1.79], "Al": [2.13, 2.13, 2.13, 2.13]}, "guest_Voronoi_volume_A3": 8.1, "largest_move_of_the_host_A": 0.36, "guest_Bader_charge_e": -1.79}}], "at_the_boundary": [{"form": "interstitial, on the plane", "such_places_per_nm2": 9.96, "r²SCAN": {"nearest_site_of_the_clean_cell_A": 1.65, "guest_to_neighbours_A": {"Ni": [1.88, 1.88, 1.94], "Al": [2.14, 2.14, 2.31]}, "guest_Voronoi_volume_A3": 8.1, "largest_move_of_the_host_A": 0.29, "guest_Bader_charge_e": -1.47, "segregation_energy_eV": -1.83}}, {"form": "interstitial, on the plane", "such_places_per_nm2": 9.96, "r²SCAN": {"nearest_site_of_the_clean_cell_A": 1.53, "guest_to_neighbours_A": {"Ni": [1.94, 1.98, 2.23], "Al": [2.02, 2.02, 2.07]}, "guest_Voronoi_volume_A3": 8.0, "largest_move_of_the_host_A": 0.5, "guest_Bader_charge_e": -1.98, "segregation_energy_eV": -0.81}}, {"form": "interstitial, 1.0 Å from the plane", "such_places_per_nm2": 19.91, "r²SCAN": {"nearest_site_of_the_clean_cell_A": 1.29, "guest_to_neighbours_A": {"Ni": [1.83, 1.96, 2.13], "Al": [2.03, 2.14, 2.23, 2.51]}, "guest_Voronoi_volume_A3": 8.2, "largest_move_of_the_host_A": 0.57, "segregation_energy_eV": -0.51}}, {"form": "interstitial, 1.0 Å from the plane", "such_places_per_nm2": 19.91, "r²SCAN": {"nearest_site_of_the_clean_cell_A": 1.29, "guest_to_neighbours_A": {"Ni": [1.82, 1.98, 2.1, 2.23], "Al": [2.0, 2.14, 2.34]}, "guest_Voronoi_volume_A3": 8.1, "largest_move_of_the_host_A": 0.59, "guest_Bader_charge_e": -1.35, "segregation_energy_eV": -0.29}}, {"form": "interstitial, 2.0 Å from the plane", "such_places_per_nm2": 9.96, "r²SCAN": {"nearest_site_of_the_clean_cell_A": 0.86, "guest_to_neighbours_A": {"Ni": [1.81, 2.24, 2.24], "Al": [2.04, 2.19, 2.42, 2.43]}, "guest_Voronoi_volume_A3": 9.0, "largest_move_of_the_host_A": 0.97, "segregation_energy_eV": -0.23}}, {"form": "interstitial, 1.8 Å from the plane", "such_places_per_nm2": 19.91, "r²SCAN": {"nearest_site_of_the_clean_cell_A": 1.11, "guest_to_neighbours_A": {"Ni": [1.81, 1.94, 2.22], "Al": [2.09, 2.11, 2.34, 2.36]}, "guest_Voronoi_volume_A3": 8.7, "largest_move_of_the_host_A": 0.73, "segregation_energy_eV": -0.22}}], "lowest_form": {"segregation_energy_eV": {"r²SCAN": -1.83, "PBEsol": -1.82, "RPBE": -1.6}, "agreement": "The methods agree on the sign. In r²SCAN, PBEsol and RPBE the boundary binds the guest. They span 0.23 eV, or 13% of the largest."}, "cohesion": {"method": "The cell is parted at a weak cut, though not the weakest, by 13 Å of vacuum, with a dipole correction, and relaxed. The change in the work of separation is the guest's energy on the faces less that in its lowest form at the boundary (Rice and Wang's measure), so a positive one strengthens it and a negative one embrittles it. This is ideal brittle parting, with no plasticity, and it matters only as far as the guest gathers there. r²SCAN relaxed 4 of the potential's forms on the faces.", "lab_check": "Too few measurements could be compared to pass or fail our changes to cohesion in conducting compounds. r²SCAN had the right sign for 0 of 2 guests that mechanical tests find to strengthen NiAl's boundaries, or for 2 of 2 with the guest left where the cut finds it. No other compound was checked.", "with_the_guest_in_its_lowest_form_on_or_just_under_either_face": {"form": "added, 0.5 Å beyond the outermost plane of a face that ends in Al and Ni", "r²SCAN": {"guest_to_neighbours_A": {"Ni": [1.94, 1.94, 1.98], "Al": [2.19]}, "largest_move_of_the_host_A": 0.22, "guest_Bader_charge_e": -0.4, "change_in_work_function_eV": 0.21, "segregation_energy_eV": -2.45}, "change_in_work_of_separation_eV_per_guest": {"r²SCAN": -0.62, "PBEsol": -0.5, "RPBE": -0.38}, "at_this_coverage": {"r²SCAN": {"J_m2": -0.12, "percent_of_the_clean_work": -3.2}}, "agreement": "The methods agree on the sign. In r²SCAN, PBEsol and RPBE it lowers the work of this parting, which may not be the easiest. They span 0.24 eV, or 39% of the largest."}, "with_the_guest_left_where_that_cut_finds_it": "the same form"}, "structure": {"about": "The lowest form at the boundary, relaxed in r²SCAN, in Å, from the guest outwards. The boundary is normal to z.", "cell": [[8.1, 4.96, 0.0], [-8.1, 4.96, 0.0], [0.0, 0.0, 25.951]], "atoms": "B 0.00 0.00 0.00; Ni -0.68 -1.11 1.36; Ni -0.68 -1.11 -1.36; Ni 1.76 0.82 0.00; Al -0.49 1.58 -1.36; Al -0.49 1.58 1.36; Al 1.50 -1.76 0.00; Ni -2.41 0.61 0.00; Al 1.49 -0.13 -2.35; Al 1.49 -0.13 2.36; Al -2.60 -1.86 0.00; Al -2.56 -0.13 -2.44; Al -2.56 -0.13 2.44; Al 1.54 3.23 0.00; Ni 1.55 2.37 -2.36; Ni 1.55 2.37 2.36; Ni -0.50 0.65 -3.60; Ni -0.50 0.66 3.61; Al -0.51 -3.50 -1.32; Al -0.51 -3.50 1.32; Ni 1.51 -2.60 -2.35; Ni 1.51 -2.60 2.36; Ni 3.54 -0.93 -1.26; Ni 3.54 -0.93 1.26; Al -2.52 3.13 0.00; Al -0.50 -1.82 -3.63; Al -0.50 -1.82 3.64; Al 3.60 1.54 1.33; Al 3.60 1.54 -1.32; Ni -2.53 2.35 -2.38; Ni -2.53 2.35 2.38; Ni -0.50 4.02 1.27; Ni -0.50 4.02 -1.27; Ni -2.52 -2.63 -2.41; Ni -2.52 -2.63 2.41; Al -0.49 3.16 -3.59; Al -0.50 3.16 3.59; Ni -4.55 -0.89 -1.27; Ni -4.55 -0.90 1.27; Al -4.54 1.53 -1.31; Al -4.54 1.53 1.31; Ni 1.52 -0.96 -4.73; Ni 1.52 -0.96 4.73; Ni 3.56 0.69 -3.58; Ni 3.56 0.69 3.58; Al 1.52 1.51 -4.73; Al 1.52 1.51 4.73; Al 3.54 -1.78 -3.56; Al 3.54 -1.78 3.57; Ni -2.53 -0.97 -4.77; Ni -2.53 -0.97 4.77; Al -2.53 1.51 -4.74; Al -2.53 1.51 4.75; Ni 5.59 0.63 0.00; Ni -0.50 -4.32 -3.60; Ni -0.50 -4.32 3.60; Ni -4.56 0.69 -3.59; Ni -4.56 0.69 3.60; Al -0.50 -0.15 -5.93; Al -0.50 -0.15 5.93; Al 1.52 -3.45 -4.74; Al 1.52 -3.45 4.74; Al -4.55 -1.78 -3.58; Al -4.55 -1.78 3.58; Al 5.57 -0.16 -2.40; Al 5.57 -0.16 2.40; Ni -0.50 2.32 -5.91; Ni -0.50 2.32 5.91; Ni 1.52 3.99 -4.75; Ni 1.52 3.99 4.75; Ni -0.51 -2.66 -5.92; Ni -0.51 -2.65 5.93; Ni -6.56 0.72 0.00; Al 3.54 -0.14 -5.91; Al 3.54 -0.14 5.92; Al -6.58 -0.13 -2.40; Al -6.58 -0.13 2.40; Ni 3.55 2.33 -5.90; Ni 3.55 2.33 5.90; Ni 1.52 0.70 -7.10; Ni 1.52 0.70 7.10; Ni 3.54 -2.63 -5.88; Ni 3.54 -2.63 5.89; Ni 5.57 -0.98 -4.75; Ni 5.57 -0.98 4.75; Al 1.52 -1.79 -7.07; Al 1.52 -1.79 7.07; Al -4.56 -0.14 -5.92; Al -4.56 -0.14 5.92; Al 5.57 1.50 -4.75; Al 5.57 1.50 4.76; Ni -2.53 0.69 -7.10; Ni -2.53 0.69 7.10; Al -2.53 -1.79 -7.08; Al -2.53 -1.79 7.09; Al 1.52 3.17 -7.07; Al 1.52 3.17 7.08; Al -2.53 3.17 -7.07; Al -2.53 3.17 7.08; Ni -0.50 -0.97 -8.26; Ni -0.50 -0.97 8.26; Al -0.50 1.51 -8.26; Al -0.50 1.50 8.26; Al -0.50 -3.46 -8.27; Al -0.51 -3.46 8.27; Ni 3.55 -0.96 -8.24; Ni 3.55 -0.96 8.24; Ni 5.57 0.69 -7.10; Ni 5.57 0.69 7.11; Al 3.54 1.51 -8.26; Al 3.54 1.51 8.26; Ni -0.50 3.99 -8.25; Ni -0.51 3.99 8.25; Ni -4.56 -0.96 -8.25; Ni -4.56 -0.96 8.25; Al 1.52 -0.15 -9.42; Al 1.52 -0.15 9.42; Al -4.56 1.51 -8.25; Al -4.56 1.51 8.26; Al 7.60 -0.16 -5.93; Al 7.60 -0.16 5.93; Ni -6.58 0.70 -7.10; Ni -6.58 0.70 7.10; Al -2.53 -0.15 -9.42; Al -2.53 -0.15 9.42; Ni 1.52 2.35 -9.40; Ni 1.52 2.35 9.40; Ni 1.52 -2.61 -9.40; Ni 1.52 -2.61 9.40; Ni -2.53 2.34 -9.40; Ni -2.53 2.34 9.40; Ni -2.53 -2.62 -9.40; Ni -2.53 -2.62 9.40; Ni -0.50 0.66 -10.62; Ni -0.50 0.66 10.63; Al -0.50 -1.81 -10.60; Al -0.50 -1.81 10.60; Al 5.57 -0.15 -9.42; Al 5.57 -0.15 9.42; Al -0.50 3.15 -10.60; Al -0.50 3.15 10.60; Ni 3.55 0.67 -10.62; Ni 3.55 0.67 10.63; Al 3.55 -1.80 -10.59; Al 3.55 -1.80 10.59; Ni -0.50 -4.30 -10.63; Ni -0.50 -4.30 10.63; Al -6.58 -0.15 -9.42; Al -6.58 -0.15 9.42; Ni -4.55 0.67 -10.62; Ni -4.55 0.67 10.62; Al -4.55 -1.80 -10.60; Al -4.55 -1.80 10.60; Ni 1.52 -1.02 -11.71; Ni 1.52 -1.02 11.72; Al 1.52 1.50 -11.67; Al 1.52 1.50 11.67; Ni -2.53 -1.02 -11.71; Ni -2.53 -1.02 11.72; Al -2.53 1.50 -11.67; Al -2.53 1.50 11.67; Al 1.52 -3.46 -11.67; Al 1.52 -3.46 11.67; Ni 1.52 3.94 -11.71; Ni 1.52 3.94 11.72; Al -0.50 -0.15 -12.97; Ni 5.57 -1.02 -11.71; Ni 5.57 -1.02 11.72; Al 5.57 1.50 -11.67; Al 5.57 1.50 11.67; Ni -0.50 2.34 -12.97; Ni -0.50 -2.62 -12.97; Al 3.55 -0.15 -12.97; Ni 3.55 2.34 -12.97; Ni 3.55 -2.62 -12.97; Al -4.55 -0.15 -12.97; Al 7.60 -0.15 -12.97"}, "run_times": ["relaxations with the learned potential PET-MAD, which propose the guest's sites, 3 runs (128 to 176 atoms): 111 to 291 s each on 16 vCPUs (AMD EPYC).", "r²SCAN relaxation, 23 runs (128 to 177 atoms): 86 to 403 s each on 8 vCPUs (AMD EPYC).", "r²SCAN single point, with a search for lower electronic states, in the DFT code, 10 runs (128 to 177 atoms): 30 to 70 s each on one H200.", "r²SCAN single point, with a search for lower electronic states, in the DFT code (129 atoms): 258 s on 16 vCPUs (AMD EPYC).", "PBEsol stresses of the perfect crystal, for its lattice, in the DFT code (2 atoms): 5 s on 16 vCPUs (AMD EPYC).", "PBEsol single point, with a search for lower electronic states, in the DFT code, 6 runs (128 to 177 atoms): 56 to 568 s each on 16 vCPUs (AMD EPYC).", "RPBE stresses of the perfect crystal, for its lattice, in the DFT code (2 atoms): 7 s on 16 vCPUs (AMD EPYC).", "RPBE single point, with a search for lower electronic states, in the DFT code, 6 runs (128 to 177 atoms): 88 to 394 s each on 16 vCPUs (AMD EPYC).", "r²SCAN relaxation, 4 runs (176 to 177 atoms): 169 to 362 s each on 16 vCPUs (AMD EPYC).", "r²SCAN relaxation (177 atoms): 20 s on one H200.", "r²SCAN single point, with a search for lower electronic states, in the DFT code, in which at least one calculation stopped for want of memory (177 atoms): 746 s on 16 vCPUs (AMD EPYC)."]}